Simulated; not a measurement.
{"formula": "U2Ru3Be", "space_group": "R-3m", "property": "orbital make-up of the electronic states", "method": {"name": "r²SCAN, with Löwdin's projections of the states", "program": "our DFT code", "known_error": "In our tests on 61 crystals, our DFT code and VASP agreed within 0.05 eV on a centre and 1 point on a share nine times in ten, but another choice of orbitals often changes a share by 10 to 60% of itself, and typically moves a centre by 0.1 eV, or by 0.3 for an early metal's d and 0.7 for a metal's p."}, "notes": ["Our DFT code projects the states on free atoms' orbitals, made orthogonal by Löwdin's method, and our own script averages over energy, so counts and shares are approximate.", "A shell's centre is the mean energy of the middle 80% of its filled states, over all its element's atoms, and its marks are the means around their 10% and 90% points. Its count includes its share of the bonds, so a formally empty shell has one too.", "Energies are from the Fermi level, and states are counted down to −12 eV, or −17 for U 6d. A shell may have gaps between its marks, so its centre is a mean and needn't be a level. Weight in a distant band can pull a mark far out, and the centre too.", "In reality the 5f states of U are much changed by spin–orbit coupling and by correlation, which are left out, so their figures are only a rough guide.", "Densities of states are of both spins, and are converged to about 5%, except beside narrow peaks and in dips. Those at the Fermi level are averaged over about 0.1 eV, so beside a steep edge they take in its tail.", "The rest of the states lies in shells that aren't named, such as most elements' outer s, or in no orbital, as between the atoms. Most metals' empty p shells aren't projected on, so their neighbours' counts and shares take in part of that weight.", "The d shell of U is wide enough to take in part of the neighbours' states, so its weight in the filled states and at the Fermi level can be too high.", "The remaining notes are on the crystal's structure and ground state.", "A partly filled 5f shell has several states in r²SCAN, and a calculation can end in one that is up to 0.1 eV per atom above the lowest, with another gap and another ranking of the magnetic orders. In our tests, r²SCAN's volumes for metals with moments on uranium ran from 4% too small to 7% too large.", "DFT can miss strong correlation in the 5f bands of uranium, so the real states at the Fermi level may be quite different.", "r²SCAN can give a metal moments that are too large, or that the real one lacks, and can choose the wrong order."], "caution": "The crystal's structure or ground state is in some doubt; see the notes after the results.", "structure": {"cell": {"a": 5.531, "c": 10.744}, "sites": [["U", "6c", 0, 0, 0.3695], ["Ru", "9d", 0.5, 0, 0.5], ["Be", "3a", 0, 0, 0]], "relaxed_in": "r²SCAN", "starting_structure": "a calculated one from the Alexandria database"}, "values": {"filled_shells": {"U 6d": {"electrons_per_atom": 2.8, "centre_eV": -2.97, "lower_mark_eV": -4.9, "upper_mark_eV": -0.7}, "U 5f": {"electrons_per_atom": 2.9, "centre_eV": -1.17, "lower_mark_eV": -3.1, "upper_mark_eV": -0.2}, "Ru 4d": {"electrons_per_atom": 7.1, "centre_eV": -2.6, "lower_mark_eV": -4.5, "upper_mark_eV": -0.8}}, "states_at_the_fermi_level_per_eV_per_atom": 0.99, "mean_states_per_eV_per_atom_in_ranges_from_the_fermi_level": {"−1.5 to 0 eV": 1.2, "−0.3 to 0 eV": 1.18, "0 to 0.3 eV": 1.03, "0 to 1.5 eV": 1.67}, "shares_at_the_fermi_level_percent": {"U 5f": 60, "Ru 4d": 20, "U 6d": 12, "the rest": 9}, "states_at_the_fermi_level_per_eV_per_atom_of_its_element": {"U 6d": 0.35, "U 5f": 1.77, "Ru 4d": 0.39}}, "ground_state": {"method": "r²SCAN", "program": "our DFT code", "energy_above_hull_meV_per_atom": 16, "magnetic_order": "ferromagnetic"}, "notes_on_the_results": {"notes": ["Within 1.5 eV of the Fermi level the density of states, per eV and atom and averaged over about 0.1 eV, is highest (2.86) at the upper end of that range. Within 1.5 eV of the Fermi level it is lowest (0.99) at the Fermi level.", "The remaining notes are on the crystal's structure and ground state.", "The ground state's moments on uranium are the spins alone, without the orbital moments that spin–orbit coupling brings. The real moments on uranium, and their order, may be quite different, and in many such metals they vanish."]}, "run_times": {"this_property": ["Our DFT code, r²SCAN single point with density of states (6 atoms, 8×8×8 k-mesh, 15×15×15 k-mesh for the density of states, spin-polarised): 17 s on 16 vCPUs (AMD EPYC)."]}}